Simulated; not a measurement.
{"formula": "Ba6SrCa5", "space_group": "C2/m", "property": "relaxed structure and formation energy", "method": {"name": "r²SCAN", "program": "dft", "known_error": "On alloys and other crystals with few anions or none in our tests, it missed measured formation enthalpies by 0.05 eV per atom and volumes by 1.5% on average. Its competing phases and elements may have used any of our builds. Put on one zero, their energies agreed within 0.13 meV per atom in nine of ten, but about one magnetic run in fifty ended in another state."}, "notes": ["A learned potential took the relaxation's first steps, and DFT finished it. No distortion of lower symmetry was looked for, except any that an order of spins or orbitals brings, so the crystal may be unstable against one.", "The hull is built from a list of measured and predicted phases of these elements, in the same method. Most of those were relaxed by a learned potential and then loosely by DFT, which in a few left the potential's cell as it was.", "The states at the Fermi level are averaged over about 0.1 eV.", "A label such as Ba1 counts that element's sites, in the structure's order.", "The formation energy is relative to bcc Ba, fcc Sr (ferromagnetic in r²SCAN, unlike the real metal; the moments lower that metal by about 8 meV per Sr atom) and fcc Ca."], "caution": "Some of these results are doubtful; see the notes after them.", "structure": {"cell": {"a": 7.442, "b": 12.865, "c": 14.143, "beta": 100}, "sites": [["Ba", "4i", 0.2525, 0, 0.746], ["Ba", "8j", 0.2475, 0.3321, 0.745], ["Sr", "2a", 0, 0, 0], ["Ca", "2d", 0, 0.5, 0.5], ["Ca", "4g", 0, 0.3333, 0], ["Ca", "4h", 0, 0.1664, 0.5]], "relaxed_in": "r²SCAN", "before_relaxation": {"source": "a calculated one from the Alexandria database", "space_group": "C2/m", "cell": {"a": 7.275, "b": 12.59, "c": 14.063, "beta": 99.89}, "sites": [["Ba", "4i", 0.2517, 0, 0.7472], ["Ba", "8j", 0.248, 0.3321, 0.7472], ["Sr", "2a", 0, 0, 0], ["Ca", "2d", 0, 0.5, 0.5], ["Ca", "4g", 0, 0.3333, 0], ["Ca", "4h", 0, 0.1668, 0.5]]}}, "values": {"formation_energy_eV_per_atom": 0.036, "energy_above_hull_meV_per_atom": 48, "cohesive_energy_eV_per_atom": 2.0, "band_gap_eV": 0.0, "states_at_fermi_level_per_eV_per_atom": 0.89, "unenhanced_sommerfeld_coefficient_mJ_per_K2_per_mol_of_atoms": 2.09, "density_g_per_cm3": 2.77, "volume_Å3_per_atom": 55.57, "magnetic_order": "antiferromagnetic", "kind_of_order_is_decided_in_this_method": true, "net_moment_μB_per_formula_unit": 0.0, "dimensions_of_bonding": 3, "is_polar": false, "nearest_neighbours_Å": {"Ba–Ca": 4.21, "Sr–Ca": 4.29}, "neighbours": {"Ba1": "5 Ca (1 at 4.21, 2 at 4.24 and 2 at 4.31 Å), 6 Ba (4 at 4.27 and 2 at 4.33 Å) and 1 Sr at 4.33 Å [cuboctahedron]", "Ba2": "5 Ca (1 at 4.21, 2 at 4.22 and 2 at 4.33 Å), 6 Ba at 4.27 to 4.33 Å and 1 Sr at 4.34 Å [cuboctahedron]", "Sr": "6 Ca at 4.29 Å and 6 Ba (2 at 4.33 and 4 at 4.34 Å) [cuboctahedron]", "Ca1": "6 Ba (2 at 4.21 and 4 at 4.22 Å) and 6 Ca at 4.29 Å [cuboctahedron]", "Ca2": "3 Sr at 4.29 Å, 3 Ca at 4.29 Å and 6 Ba (2 at 4.31 and 4 at 4.33 Å) [cuboctahedron]", "Ca3": "6 Ba (2 at 4.21, 2 at 4.22 and 2 at 4.24 Å) and 6 Ca (1 at 4.28, 3 at 4.29 and 2 at 4.30 Å) [cuboctahedron]"}, "lowest_mixture_of_other_formulas": [{"formula": "Ba13Sr2", "space_group": "P-1", "share_of_atoms": 0.577, "formation_energy_eV_per_atom": -0.022, "structure_is_from": "Alexandria"}, {"formula": "Ca", "share_of_atoms": 0.417}, {"formula": "Sr", "share_of_atoms": 0.006}], "energy_above_that_mixture_meV_per_atom": 48}, "notes_on_the_results": {"notes": ["Another structure of this formula, one from Alexandria in space group Cmmm, lies 25 meV per atom below the crystal. That structure has a formation energy of 0.010 eV per atom and 54.7 Å³ per atom, and is listed with 12 atoms in its primitive cell. On its own mesh of k-points, that structure's gap is zero in r²SCAN.", "DFT often gives a metal weak moments that the real one lacks, so this one's may not be real."]}, "run_times": {"relaxation_and_ground_state": ["The learned potential PET-MAD, first guess at the structure, which DFT may not use (12 atoms): 18 s on 4 vCPUs (AMD EPYC).", "r²SCAN single point, 3 runs (12 atoms): from 20 s (54 k-points, light settings) to 1.9 min (16 k-points, spin-polarised) on 4 vCPUs, summing to 2.5 min.", "r²SCAN single point, 19 runs (spin-polarised, light settings): from 26 s (12 atoms, 72 k-points) to 2.5 min (24 atoms, 40 k-points) on 16 vCPUs, summing to 19 min.", "r²SCAN relaxation, 7 runs: from 22 s (12 atoms, 60 k-points, 6 steps) to 4.7 min (12 atoms, 144 k-points, spin-polarised, 9 steps) on 16 vCPUs (AMD EPYC), summing to 14 min.", "r²SCAN single point with band energies (24 atoms, 80 k-points, bands at 61 k-points, spin-polarised): 3.4 min on 16 vCPUs (AMD EPYC).", "Together these used 9.8 vCPU-hours."]}}